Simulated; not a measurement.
{"formula": "Ba2RhAuAs2", "space_group": "P-6m2", "property": "magnetic ground state among collinear orders", "method": {"name": "r²SCAN+rVV10", "program": "dft", "known_error": "On metals with no moment on V to Ni or in an f shell in our tests, it told rightly whether a magnet has a net moment or is an antiferromagnet in 4 of 7, gave moments to 7 of 18 that have no magnetic order, and made weak magnets' moments several times too large. Its competing phases and elements may have used any of our builds. Put on one zero, their energies agreed within 0.13 meV per atom in nine of ten, but about one magnetic run in fifty ended in another state."}, "notes": ["The moments are spins alone, and a site's is that within a sphere whose radius is about 0.4 of its atom's shortest bond.", "A label such as As2 counts that element's sites, in the structure's order.", "The values with spin–orbit coupling rest on a further run, with no atom moved and the spins started along c. All the others leave it out.", "The magnetic orders were compared without spin–orbit coupling, which is strong on Rh, and can change which is lowest."], "caution": "Some of these results are doubtful; see the notes after them.", "structure": {"cell": {"a": 4.367, "c": 9.465}, "sites": [["Ba", "2g", 0, 0, 0.2419], ["Rh", "1c", "1/3", "2/3", 0], ["Au", "1f", "2/3", "1/3", 0.5], ["As", "1d", "1/3", "2/3", 0.5], ["As", "1e", "2/3", "1/3", 0]], "relaxed_in": "r²SCAN+rVV10", "starting_structure": "a calculated one from the Open Quantum Materials Database"}, "values": {"magnetic_order": "antiferromagnetic", "kind_of_order_is_decided_in_this_method": false, "net_moment_μB_per_formula_unit": 0.0, "site_moments_μB": {"Rh": [0.3, -0.3], "As2": [0.07, -0.07]}, "with_spin_orbit": {"sizes_of_spin_moments_μB": {"Rh": 0.34}}, "without_it_on_the_same_k_points": {"sizes_of_spin_moments_μB": {"Rh": 0.35}}, "list_of_orders": [{"order": "the ground state's order (spins opposed in all of the Rh–Rh pairs at 9.45 Å)", "energy_meV_per_magnetic_atom": -0.5}, {"order": "spins opposed in half of the Rh–Rh pairs at 9.45 Å", "energy_meV_per_magnetic_atom": -0.2}, {"order": "parallel spins", "energy_meV_per_magnetic_atom": 0}, {"order": "no moments", "energy_meV_per_magnetic_atom": 10.5}]}, "ground_state": {"method": "r²SCAN+rVV10", "program": "dft", "energy_above_hull_meV_per_atom": 93}, "notes_on_the_results": {"notes": ["By their coarse meshes of k-points, the list's energies can be several meV off.", "The magnetic order is undecided, since the lowest states are too close to rank with confidence. One of them has a net moment of 0.5 μB per formula unit, and the values are for another. Spins are parallel out to 8.73 Å, and opposed in all of the Rh–Rh pairs at 9.46 Å and in all at 10.42 Å. The spins form alternating (001) layers, 9.5 Å apart. DFT often gives a metal weak moments that the real one lacks, so this one's may not be real.", "This is the lowest state found from seven collinear starts. The list's distances and energies, per Rh, are from rougher runs with fewer k-points, on the structure relaxed from parallel spins. With the two compared states relaxed and with the full k-points, this state lies 1.9 meV per Rh below parallel spins."]}}